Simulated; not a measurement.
{"formula": "Y4Au10Cd3", "space_group": "Cmce", "property": "Mössbauer parameters", "of": {"nucleus": "197Au"}, "method": {"name": "r²SCAN", "program": "dft", "known_error": "Those of linear gold(I) were 11 to 38% too small, and those of square-planar gold(III) up to 1.9 mm/s off, most of all where the measured one is near zero."}, "notes": ["Spin–orbit coupling is left out, which can move the gradients at and beside Au. In our tests it moved some heavy elements' by next to nothing, and Bi's in Bi₂Se₃ by over half.", "The line was fitted to shifts from −1.47 to +2.45 mm/s, so one outside that range may be further off."], "caution": "Some of these results are doubtful; see the notes after them.", "values": {"sites": {"Au1": {"isomer_shift_mm_per_s": null, "quadrupole_splitting_mm_per_s": 0.91, "Vzz_1e21_V_per_m2": 8.41, "asymmetry": 0.32, "Vzz_axis": "along its bonds to Au and Y"}, "Au2": {"isomer_shift_mm_per_s": null, "quadrupole_splitting_mm_per_s": 0.73, "Vzz_1e21_V_per_m2": 6.34, "asymmetry": 0.77, "Vzz_axis": "at 68° to its shortest bond (to Au)"}, "Au3": {"isomer_shift_mm_per_s": null, "quadrupole_splitting_mm_per_s": -0.94, "Vzz_1e21_V_per_m2": -8.69, "asymmetry": 0.32, "Vzz_axis": "at 58° to its shortest bond (to Cd)"}}}, "structure": {"cell": {"a": 13.793, "b": 10.012, "c": 10.082}, "sites": [["Y", "8d", 0.3012, 0, 0], ["Y", "8f", 0, 0.1975, 0.2974], ["Au", "8f", 0, 0.0979, 0.5959], ["Au", "16g", 0.1406, 0.0219, 0.7911], ["Au", "16g", 0.1406, 0.2094, 0.0124], ["Cd", "4a", 0, 0, 0], ["Cd", "8e", 0.25, 0.2314, 0.25]], "relaxed_in": "r²SCAN", "starting_structure": "a calculated one from the Materials Cloud three-dimensional crystals database, as copied in the data set Massive Atomic Diversity"}, "ground_state": {"method": "r²SCAN", "program": "dft", "energy_above_hull_meV_per_atom": 0, "magnetic_order": "none"}, "notes_on_the_results": {"notes": ["The parameters are for atoms at rest. Velocities are for the γ ray of 77.3 keV. The splitting has the sign of eQVzz, for the ground level's tabulated quadrupole moment Q of +547 mb (Stone, IAEA, INDC(NDS)-0833, 2021). A site's number counts its element's sites in the structure's order.", "At Au1 the isomer shift comes out as +4.52 mm/s.", "At Au1, a coarser mesh of k-points changes the quadrupole splitting by 0.07 mm/s.", "At Au2 the isomer shift comes out as +4.04 mm/s.", "At Au2, a coarser mesh of k-points changes the quadrupole splitting by 0.06 mm/s.", "At Au3 the isomer shift comes out as +4.15 mm/s.", "By Löwdin's projections in the DFT code, Au1's d orbitals hold 9.64 electrons, and dxy + dx²−y² − (dxz + dyz)/2 − dz² is 0.00, with z along the axis of Vzz; Au2's d orbitals hold 9.71 electrons, and dxy + dx²−y² − (dxz + dyz)/2 − dz² is −0.01, with z along the axis of Vzz; Au3's d orbitals hold 9.71 electrons, and dxy + dx²−y² − (dxz + dyz)/2 − dz² is −0.01, with z along the axis of Vzz. These counts move charge from anions to cations, so they compare only between sites with like neighbours, and to about 0.03 electron. A positive imbalance makes Vzz more positive, but uneven p orbitals, which aren't counted, often outweigh it.", "The isomer shift is against a source in Pt, from the density at the nucleus by a straight line that is fitted to the measured shifts of 12 sites. It misses those by nearly a fifth of their range, so the shift isn't given as a value."]}, "run_times": {"this_property": ["r²SCAN single point with electric field gradients (34 atoms, 144 k-points): 79 s on 16 vCPUs (Intel Xeon).", "r²SCAN single point with electric field gradients on a coarser k-mesh as a check (34 atoms, 72 k-points): 3.1 min on 4 vCPUs (Intel Xeon).", "r²SCAN single point (34 atoms, 128 k-points): 2.4 min on 16 vCPUs (Intel Xeon).", "Together these used 71 vCPU-minutes."]}}